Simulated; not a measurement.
{"formula": "Sc4Al3Si", "space_group": "Pmm2", "property": "electric field gradients and quadrupole couplings", "method": {"name": "r²SCAN", "program": "dft", "known_error": "In our tests on 74 crystals, 83 quadrupole couplings of various elements lay typically 10% from the measured ones, and within 25% four times in five, though small ones can be far off."}, "notes": ["The gradients are for atoms at rest. Vzz is the tensor's principal value of largest size. A coupling is the size of eQVzz/h, for the isotope's tabulated quadrupole moment Q (Stone, IAEA, INDC(NDS)-0833, 2021). A site's number counts its element's sites in the structure's order."], "caution": "Some of these results are doubtful; see the notes after them.", "values": {"sites": {"Sc1": {"Vzz_1e21_V_per_m2": -1.76, "asymmetry": 0.05, "isotope": "45Sc", "quadrupole_coupling_size_MHz": 9.37, "highest_NQR_line_MHz": 2.01}, "Sc2": {"Vzz_1e21_V_per_m2": 0.55, "asymmetry": 0.83, "isotope": "45Sc", "quadrupole_coupling_size_MHz": 2.94, "highest_NQR_line_MHz": 0.584}, "Sc3": {"Vzz_1e21_V_per_m2": 0.89, "asymmetry": 0.17, "isotope": "45Sc", "quadrupole_coupling_size_MHz": 4.71, "highest_NQR_line_MHz": 1.01}, "Sc4": {"Vzz_1e21_V_per_m2": -0.38, "asymmetry": 0.87, "isotope": "45Sc", "quadrupole_coupling_size_MHz": 2.02, "highest_NQR_line_MHz": 0.398}, "Al1": {"Vzz_1e21_V_per_m2": 0.74, "asymmetry": 0.51, "Vzz_axis": "along a", "isotope": "27Al", "quadrupole_coupling_size_MHz": 2.63, "highest_NQR_line_MHz": 0.754}, "Al2": {"Vzz_1e21_V_per_m2": 1.18, "asymmetry": 0.49, "Vzz_axis": "along a", "isotope": "27Al", "quadrupole_coupling_size_MHz": 4.17, "highest_NQR_line_MHz": 1.2}, "Al3": {"Vzz_1e21_V_per_m2": 0.67, "asymmetry": 0.11, "Vzz_axis": "along a", "isotope": "27Al", "quadrupole_coupling_size_MHz": 2.36, "highest_NQR_line_MHz": 0.706}, "Si": {"Vzz_1e21_V_per_m2": -0.69, "asymmetry": 0.43}}}, "structure": {"cell": {"a": 3.869, "b": 4.087, "c": 10.331}, "sites": [["Sc", "1a", 0, 0, 0], ["Sc", "1b", 0, 0.5, 0.4961], ["Sc", "1c", 0.5, 0, 0.2704], ["Sc", "1d", 0.5, 0.5, 0.7823], ["Al", "1a", 0, 0, 0.7198], ["Al", "1b", 0, 0.5, 0.2117], ["Al", "1c", 0.5, 0, 0.5563], ["Si", "1d", 0.5, 0.5, 0.0573]], "relaxed_in": "r²SCAN", "starting_structure": "a guess, made by putting other elements into a known structure and scaling its cell"}, "ground_state": {"method": "r²SCAN", "program": "dft", "energy_above_hull_meV_per_atom": 96, "magnetic_order": "none"}, "notes_on_the_results": {"notes": ["By Löwdin's projections, Al1's p orbital along the axis of Vzz holds 0.80 electrons, and the two across it 0.96 each on average; Al2's p orbital along the axis of Vzz holds 0.73 electrons, and the two across it 0.94 each on average; Al3's p orbital along the axis of Vzz holds 0.79 electrons, and the two across it 0.95 each on average. These counts move charge from anions to cations, so they compare only between sites with like neighbours, and to about 0.03 electron. In our tests such counts followed large changes of a gradient, but not always those of about 10%.", "At Sc1, Sc2, Sc3, Sc4 and Si, a coarser mesh of k-points may change the gradient by up to a quarter, or by 0.04 × 10²¹ V/m² where it is small.", "Where the asymmetry is near 1, Vzz's sign and axis say little."]}, "run_times": {"this_property": ["r²SCAN single point with electric field gradients, 2 runs (8 atoms): 12 s (1,170 k-points) and 20 s (2,400 k-points) on 16 vCPUs (AMD EPYC).", "r²SCAN single point (8 atoms, 528 k-points): 29 s on 4 vCPUs (AMD EPYC).", "Together these used 10 vCPU-minutes."]}}